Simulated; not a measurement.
{"formula": "Ba2CuO2F", "space_group": "R-3m", "property": "spin–orbit splittings at the band edges", "method": {"name": "r²SCAN with spin–orbit coupling", "program": "dft", "known_error": "In our tests on 11 semiconductors with no atom heavier than tellurium, r²SCAN's split-off energies were typically 5% under the measured ones (in Carrier and Wei, arXiv:cond-mat/0403409), while its gaps are usually too narrow, and its spin splittings have had only one test against measurement (Sakano et al., arXiv:1205.3005)."}, "notes": ["The bands, and so the gap, were made self-consistent with spin–orbit coupling, with no atom moved.", "The crystal has an inversion, which with time reversal keeps every level twofold, so no band's spins are split.", "Coordinates of k are in the reciprocal axes of the conventional cell.", "The remaining notes are on the crystal's structure and ground state.", "r²SCAN binds monovalent Cu in oxides too weakly against divalent Cu and the metal, by about 0.1 eV for each Cu atom in our test against measurement. So it makes Cu₂O unstable against CuO and Cu, though the real one is stable.", "r²SCAN puts Cu's and Ag's filled d levels too high, so such a compound's gap is typically 0.8 to 1.5 eV too narrow, and can close."], "structure": {"cell": {"a": 4.224, "c": 25.057}, "sites": [["Ba", "6c", 0, 0, 0.2329], ["Cu", "3a", 0, 0, 0], ["O", "6c", 0, 0, 0.0714], ["F", "3b", 0, 0, 0.5]], "relaxed_in": "r²SCAN", "starting_structure": "a calculated one, made by putting other elements into a structure from the Materials Project or the Crystallography Open Database and relaxing it with the learned potential PET-OMat"}, "values": {"r²SCAN_gap_without_the_coupling_eV": 2.54, "r²SCAN_gap_with_the_coupling_eV": 2.52, "valence_top_at": "zone-boundary point k = (0.5, 0, 0.5)", "conduction_bottom_at": "zone-boundary point k = (0, 0.5, 1)", "valence_spin_splitting_meV": 0, "valence_spin_splitting_coefficient_α_eV_Å": 0, "conduction_spin_splitting_meV": 0, "conduction_spin_splitting_coefficient_α_eV_Å": 0}, "ground_state": {"method": "r²SCAN", "program": "dft", "energy_above_hull_meV_per_atom": 23, "magnetic_order": "none"}, "notes_on_the_results": {"notes": ["Without the coupling, neither edge is a threefold level that lies clear of the other bands, so no split-off energy is given."]}, "run_times": {"this_property": ["r²SCAN+SOC single point with band energies (6 atoms, 100 k-points, with a search for the band edges over many further k-points): 6 s on 16 vCPUs (AMD EPYC)."]}}